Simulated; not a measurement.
{"formula": "PtSb", "space_group": "P6_3/mmc", "property": "plasma frequency and Fermi velocity", "method": {"name": "r²SCAN", "program": "The DFT code and BoltzTraP2 26.3.1", "known_error": "In our tests on 28 metals, its plasma frequencies missed the measured ones by 13% in the median and were mostly too high, most of all in the magnets Fe and FeSn, at 1.7 and 2.6 times the measured."}, "notes": ["BoltzTraP2 interpolated the bands from 1248 irreducible k-points. The sums over the Fermi surface are at 300 K, without spin–orbit coupling. The plasma frequency is Drude's, unscreened. All electrons are taken to have one mean free path λ, which isn't calculated. Correlations that make electrons heavier are left out."], "caution": "Some of these results are doubtful; see the notes after them.", "values": {"plasma_frequency_eV": 6.51, "rms_fermi_velocity_1e5_m_per_s": 8.59, "resistivity_times_mean_free_path_1e-16_ohm_m2": 10.8, "lowest_plasma_frequency_eV": 6.47, "highest_plasma_frequency_eV": 6.53, "resistivity_times_mean_free_path_along_best_axis_1e-16_ohm_m2": 10.7, "resistivity_times_mean_free_path_along_worst_axis_1e-16_ohm_m2": 11.2}, "structure": {"cell": {"a": 4.179, "c": 5.528}, "sites": [["Pt", "2a", 0, 0, 0], ["Sb", "2c", "1/3", "2/3", 0.25]], "relaxed_in": "r²SCAN", "starting_structure": "a measured one from the Crystallography Open Database"}, "ground_state": {"method": "r²SCAN", "program": "dft", "energy_above_hull_meV_per_atom": 12, "magnetic_order": "none"}, "notes_on_the_results": {"notes": ["The plasma frequency is 6.53 eV in the ab plane and 6.47 along c, with a root mean square of 6.51.", "The resistivity times λ is 10.7 × 10⁻¹⁶ Ω m² in the ab plane and 11.2 along c, with a harmonic mean of 10.8.", "These figures aren't quite converged: between the two densest k-meshes that were used, the lowest, the middle and the highest plasma frequency differ by 0.46, 0.02 and 0.02 eV, and their root mean square by 2%."]}, "run_times": {"this_property": ["r²SCAN single point with band energies, 6 runs (4 atoms, 700 k-points): from 4 s (bands at 80 k-points) to 14 s (bands at 468 k-points) on 4 vCPUs (AMD EPYC), summing to 56 s.", "r²SCAN single point with band energies (4 atoms, 700 k-points, bands at 1,248 k-points): 21 s on 16 vCPUs (AMD EPYC).", "BoltzTraP2, band interpolation and Boltzmann transport, 4 runs (4 atoms, 4 bands): from 10 s (210 irreducible k-points) to 20 s (1,248 irreducible k-points) on 4 vCPUs (Intel Xeon), summing to 52 s.", "Together these used 13 vCPU-minutes."]}}